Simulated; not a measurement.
{"formula": "Pd3P2S8", "space_group": "P-3m1", "property": "barrier to an ion's migration", "of": {"ion": "Pd", "charge": 2, "mechanism": "vacancy", "path": "the easiest"}, "method": {"name": "HSE06 in a supercell, on paths from nudged elastic bands in the learned potential PET-MAD", "program": "The DFT code, with UPET 0.3.1 and ASE 3.30 for the paths", "known_error": "In our tests on 21 barriers of charged defects in insulators, nearly all of them vacancies, HSE06 missed the measured one by 0.16 eV on average and was too low in 17, where r²SCAN missed by 0.13 eV."}, "notes": ["The barrier is the least energy, above the lowest form of one isolated vacancy, at which the hops that were found join into an endless path. The energy to make the vacancy, its binding to other defects, and zero-point motion are left out.", "The potential's own figures and the size corrections come from structures that the learned potential PET-MAD relaxed and DFT didn't. The potential was trained on r²SCAN, and has no notion of charge.", "Each energy has its own size correction, for the strain between the defect and its periodic copies, which the potential finds in a cell of 234 atoms. By a sum over point charges, the charge's interaction with its copies makes the barrier too high by about 0.5 eV divided by the static permittivity, which wasn't calculated.", "HSE06 samples the supercell's whole zone with one special k-point.", "The search follows a limited number of forms and hops, and can miss a lower path.", "Fixed settings of the search for hops, unless a run says otherwise: BFGS relaxes the defect's forms to 0.015 eV/Å or for 150 steps, whichever comes first. Each hop is first relaxed halfway along, in up to 5 of the roomiest ways past the atoms in between. Only hops that may bear on a barrier, and a few more, get a band, by one of those ways. Another way gets one only if its middle lies below that band's top, so a lower way can be missed. A band starts with 5 to 9 images between its ends, and has springs of 1 eV/Å² and the improved tangent. FIRE moves it to 0.3 eV/Å or for 25 steps, and then, with its top image climbing and looser limits for the others, to 0.04 eV/Å or for 80 steps. A band that passes a resting place is split there. A top image that hasn't settled is then moved on its own, by BFGS. A hop is given up if its ends relax to other places, if over 0.12 eV/Å is left on its top image, or if an atom jumps over 2.2 Å between images. In a larger cell BFGS relaxes each form and saddle to 0.01 eV/Å or for 110 steps, with a saddle kept from moving along its unstable mode, or along its band if none is found. It counts as lost there if its fastest atom's distance to one of its 4 nearest neighbours changes by over 0.3 Å. Any band still running 120 minutes into the search is stopped, and so is any relaxation at 180 minutes.", "Fixed settings of the denser bands in PET-MAD: up to 12 hops that still have no saddle, and may decide the easiest path or the barrier that was asked for, get such bands from two starts, and keep the lower. Those have 7 to 35 images between their ends, whatever number the run has set, and springs of 5 eV/Å². FIRE moves them whole for up to 250 steps, and only then do their top images climb, by BFGS. They are given up 220 minutes into the search, and in this potential the search's other two limits on time are 180 minutes longer than usual.", "Fixed settings of DFT's correction of a hop: it takes up to 10 quasi-Newton steps, which start from the potential's force constants and move no atom over 0.2 Å. They end once the next is predicted to change the energy by under 0.02 eV, or 0.06 after the last that is allowed, and that change is added. A saddle whose first forces reach 0.15 eV/Å (rms) is also tested by a step off it, if any step is left. HSE06 takes its own such steps after the semilocal functional's, from that one's geometry and force constants wherever it has settled the cell.", "The remaining notes are on the crystal's structure and ground state.", "The gap in r²SCAN+rVV10 is typically 20 to 30% too narrow, by our tests."], "caution": "Some of these results are doubtful; see the notes after them.", "structure": {"cell": {"a": 6.882, "c": 7.242}, "sites": [["Pd", "3e", 0.5, 0, 0], ["P", "2d", "1/3", "2/3", 0.3333], ["S", "2d", "1/3", "2/3", 0.5972], ["S", "6i", 0.1794, 0.8206, 0.1872]], "relaxed_in": "r²SCAN+rVV10", "starting_structure": "a measured one from the Crystallography Open Database"}, "values": {"barrier_eV": 1.54, "path_crosses_the_crystal": "in the ab plane", "hops_calculated_in_DFT": [{"between": "two Pd sites", "length_Å": 3.44, "direction": "along a", "saddle_above_the_lowest_form_eV": 1.54}], "neighbours_of_the_moving_ion": {"at_the_limiting_saddle": "3 S at 2.23 to 2.56 Å, 2 more S at 2.77 to 2.97 Å and 2 P at 3.06 to 3.51 Å", "nearest_other_atom_there": "Pd at 3.25 Å", "nearest_S_there_had_they_not_moved": "1.97 to 3.01 Å", "nearest_S_when_it_is_on_its_lattice_site": "4 at 2.35 Å"}, "size_correction_in_the_barrier_eV": -0.03, "by_the_learned_potential_alone": {"barrier_eV": 1.43, "energies_along_the_limiting_hop_without_size_correction_eV": [0.0, 0.34, 1.45, 1.07, 0.8, 1.07, 1.46, 0.38, 0.01], "limiting_hop_bows_by_Å": 0.7}}, "ground_state": {"method": "r²SCAN+rVV10", "program": "dft", "energy_above_hull_meV_per_atom": 0, "magnetic_order": "none"}, "notes_on_the_results": {"notes": ["The supercell has 78 atoms and repeats every 11.9 Å, with the crystal's lattice held. The vacancy is made by removing Pd²⁺, against a uniform background charge, so no polaron goes with it. The lattice is r²SCAN+rVV10's, and HSE06's own could give another barrier. Nothing is added to HSE06 for the dispersion forces that the ground state's method has. The potential has no notion of charge, so its own energies may be those of another charge.", "In the potential, and before any correction for the cell's size, the limiting hop has a resting place on the way, 0.65 eV below the saddle.", "For comparison, r²SCAN+rVV10 by the DFT code puts the limiting saddle 1.47 eV above the same form of the vacancy, with the same correction for the cell's size, where HSE06 has 1.54.", "The vacancy and the saddle were both started with a spin, and ended with none.", "On the vacancy as r²SCAN+rVV10 had relaxed it, HSE06 found forces of 0.25 eV/Å (rms), and took 1 step, which moved atoms by up to 0.05 Å. On the saddle as r²SCAN+rVV10 had relaxed it, HSE06 found forces of 0.26 eV/Å (rms), and took 1 step, which moved atoms by up to 0.06 Å.", "For such a defect a potential can be much farther from DFT than for a simple ion in a salt. To the potential this lattice is squeezed, with a mean pressure of 1.0 GPa, which can shift its own values.", "In the supercell the potential has 1.46 eV for the saddle that limits its own easiest path, and on the same structures, with no atom moved, a second potential, PET-OMat, has 1.28 eV."]}, "run_times": {"this_property": ["HSE06 single point, 6 runs: from 13 s (13 atoms, 18 k-points) to 5.9 min (77 atoms, 1 k-point, spin-polarised, charged cell) on 16 vCPUs (Intel Xeon), summing to 20 min.", "r²SCAN+rVV10 single point (13 atoms, 18 k-points): 7 s on 4 vCPUs (AMD EPYC).", "r²SCAN+rVV10 single point, 5 runs (77 atoms, 1 k-point, spin-polarised, charged cell): 14 to 51 s each on 16 vCPUs, summing to 2.7 min.", "The learned potential PET-MAD, relaxations and nudged elastic bands for a vacancy's hops, then single points of the smaller cell in PET-OMat (77 atoms, at least 1 path, minima and saddles relaxed again with 233 atoms): 8.3 min on 16 vCPUs (Intel Xeon).", "The learned potential PET-MAD, finite-difference Hessian to precondition DFT's steps, 2 runs (77 atoms): 75 to 79 s each on 4 vCPUs (AMD EPYC).", "Together these used 8.5 vCPU-hours."]}}